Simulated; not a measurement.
{"formula": "Fe5CuAl6", "space_group": "Cmmm", "property": "plasma frequency and Fermi velocity", "method": {"name": "r²SCAN", "program": "The DFT code and BoltzTraP2 26.3.1", "known_error": "In our tests on 28 metals, its plasma frequencies missed the measured ones by 13% in the median and were mostly too high, most of all in the magnets Fe and FeSn, at 1.7 and 2.6 times the measured."}, "notes": ["BoltzTraP2 interpolated the bands from 4212 irreducible k-points. The sums over the Fermi surface are at 300 K, without spin–orbit coupling. The plasma frequency is Drude's, unscreened. All electrons are taken to have one mean free path λ, which isn't calculated. Correlations that make electrons heavier are left out.", "These are the figures of the magnetic order that is given, and can change much with that order.", "The remaining notes are on the crystal's structure and ground state.", "r²SCAN puts the magnetic metals Cr, Fe and Co too low in energy beside many of their compounds, so one that has been made can seem unstable, most of all where that element is among its competing phases.", "r²SCAN can give a metal moments that are too large, or that the real one lacks, and can choose the wrong order."], "caution": "The crystal's structure or ground state is in some doubt; see the notes after the results.", "structure": {"cell": {"a": 3.724, "b": 11.256, "c": 7.302}, "sites": [["Fe", "2a", 0, 0, 0], ["Fe", "4i", 0, 0.3331, 0], ["Fe", "4j", 0, 0.3349, 0.5], ["Cu", "2d", 0, 0, 0.5], ["Al", "4l", 0, 0.5, 0.2514], ["Al", "8n", 0, 0.1667, 0.2548]], "relaxed_in": "r²SCAN", "starting_structure": "a calculated one from the Alexandria database"}, "values": {"plasma_frequency_eV": 2.21, "rms_fermi_velocity_1e5_m_per_s": 2.89, "resistivity_times_mean_free_path_1e-16_ohm_m2": 32.0, "lowest_plasma_frequency_eV": 2.07, "highest_plasma_frequency_eV": 2.36, "resistivity_times_mean_free_path_along_best_axis_1e-16_ohm_m2": 25.9, "resistivity_times_mean_free_path_along_worst_axis_1e-16_ohm_m2": 41.0, "spin_polarisation_of_current_percent": -7}, "ground_state": {"method": "r²SCAN", "program": "dft", "energy_above_hull_meV_per_atom": 21, "magnetic_order": "ferrimagnetic"}, "notes_on_the_results": {"notes": ["The plasma frequency is 2.36 eV along a, 2.19 along b and 2.07 along c, with a root mean square of 2.21.", "The resistivity times λ is 25.9 × 10⁻¹⁶ Ω m² along a, 32.5 along b and 41.0 along c, with a harmonic mean of 32.0.", "The mean plasma frequency is 1.50 eV for the majority spin and 1.62 eV for the minority spin, which add in squares. In these sums the two spins have 0.16 and 0.12 states per eV and atom, with root-mean-square velocities of 2.61 and 3.22 × 10⁵ m/s. With one relaxation time, the current's spin polarisation is 7%, in favour of the minority spin.", "The remaining notes are on the crystal's structure and ground state.", "The crystal's relaxation moved far from the starting structure."]}, "run_times": {"this_property": ["r²SCAN single point with band energies, 19 runs (12 atoms, 600 k-points, spin-polarised): from 17 s (bands at 102 k-points) to 45 s (bands at 320 k-points) on 16 vCPUs (AMD EPYC), summing to 8.8 min.", "BoltzTraP2, band interpolation and Boltzmann transport, 4 runs (12 atoms, 12 bands): from 4 s (235 irreducible k-points) to 14 s (1,567 irreducible k-points) on 4 vCPUs (Intel Xeon), summing to 29 s.", "BoltzTraP2, band interpolation and Boltzmann transport (12 atoms, 12 bands, 4,212 irreducible k-points): 93 s on 32 vCPUs (AMD EPYC).", "Together these used 3.2 vCPU-hours."]}}